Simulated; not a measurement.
{"formula": "ZrFePt2", "space_group": "P4/mmm", "property": "optical response and colour of a metal", "method": {"name": "r²SCAN", "program": "dft", "known_error": "In our tests on 21 metals, its reflectance near 633 nm missed the measured one by 4 percentage points in the median, but by 19 to 28 in copper, TiN and AuAl₂, and in an earlier test by 38 in VN."}, "notes": ["The spectrum is that of independent particles, without local fields or spin–orbit coupling. The free electrons' damping isn't calculated, but taken as 0.1 eV. The transitions between bands are smeared by 0.1 eV, and their lifetimes, which would smooth peaks and dips, are left out.", "A reflectance is a flat surface's at normal incidence, and the colour is that of its mirror reflection in daylight. They and ε are means over polarisations. The film is free-standing and has that mean ε, and the sunlight is AM1.5G. The sphere is far smaller than the wavelength, and a value for a range is a mean over photon energy.", "These are the figures of the magnetic order that is given, and can change much with that order. The plasma energy and colour can be far off if the moments are false.", "The lowest plasmon is taken as the first energy at which ε₁ rises through zero with an ε₂ under 2, or under 5 if that zero is sharp. The strongest peak of energy loss can lie far higher. Over 8 eV ε₁ often grazes zero, so the plasmon can be many eV wide, and another zero could have counted. Its energy hasn't been tested against measurement.", "The remaining notes are on the crystal's structure and ground state.", "r²SCAN puts the magnetic metals Cr, Fe and Co too low in energy beside many of their compounds, so one that has been made can seem unstable, most of all where that element is among its competing phases.", "r²SCAN can give a metal moments that are too large, or that the real one lacks, and can choose the wrong order."], "values": {"unscreened_plasma_energy_of_free_electrons_eV": 4.12, "least_unscreened_plasma_energy_over_polarisations_eV": 3.86, "polarisation_of_plasmon_and_onset": "along c", "lowest_plasmon_eV": 13.88, "interband_onset_eV": null, "reflectance_percent": {"450 nm": 59, "550 nm": 58, "633 nm": 58, "650 nm": 58}, "permittivity_at_633_nm": {"ε1": 8.6, "ε2": 33}, "interband_ε2": {"0.5 eV": 19, "0.75 eV": 20, "1 eV": 24, "1.25 eV": 25, "1.5 eV": 29, "2 eV": 32, "3 eV": 21, "5 eV": 9.9}, "colour_CIELAB": {"L*": 80, "a*": 1, "b*": -1, "C*": 1}, "sunlight_absorbed_by_an_opaque_piece_percent": 44, "daylight_through_a_10_nm_film_percent": 14, "width_of_hyperbolic_range_eV": 0.0, "absorption_of_a_small_sphere_in_water_um2_per_um3": {"400 to 700 nm": 9.4, "700 to 1350 nm": 3.4}, "mean_interband_ε2_from_800_to_2500_nm": 24}, "structure": {"cell": {"a": 3.97, "c": 3.977}, "sites": [["Zr", "1a", 0, 0, 0], ["Fe", "1c", 0.5, 0.5, 0], ["Pt", "2e", 0, 0.5, 0.5]], "relaxed_in": "r²SCAN", "starting_structure": "a calculated one from the Alexandria database"}, "ground_state": {"method": "r²SCAN", "program": "dft", "energy_above_hull_meV_per_atom": 95, "magnetic_order": "ferromagnetic"}, "notes_on_the_results": {"notes": ["The free electrons' plasma energy is 4.12 eV (3.9 across c and 4.6 along c). The plasmon is given for light polarised along c, where the crystal conducts best. That polarisation's ε₁ first rises through zero at 0.92 eV, but with an ε₂ of 17 that is too damped to count as a plasmon. The lowest zero that is sharp, or has little loss, is the plasmon at 13.88 eV.", "Up to 8 eV, the mean ε₂ of the transitions between bands has a local peak of 34 at 1.9 eV. For light polarised along c, the ε₂ of the transitions between bands is already over 1 at 0.3 eV, the lowest energy that is looked at, so no onset is given. A clear window, in which it stays under 1 just above the plasmon, is looked for only where the plasmon lies under 5 eV.", "At 633 nm, depending on the polarisation, it reflects 61% across c and 53% along c, a contrast of 8 points.", "The absorption of a small sphere of it in water has no strong, clear peak between 0.5 and 5 eV, but rises to 54 μm² per μm³ by 5 eV. The sphere's plasmon needs ε₁ near −3.5 and a small ε₂.", "From 3.12 eV to 4.19 eV, ε₁ is negative for one polarisation and positive for another, and that is the widest of several such stretches. But to count as hyperbolic it has to be larger in size than ε₂ in both, and no such range is 0.05 eV wide. Within that stretch it comes nearest at 3.36 eV, where ε is −3.6 + 19i across c and 3.1 + 16i along c."]}, "run_times": {"this_property": ["r²SCAN single point with independent-particle optics (4 atoms, 3,380 k-points, 1,690-point k-mesh for the optics, 74 bands, k·p interpolation between the k-points, spin-polarised): 1.9 min on 4 vCPUs (AMD EPYC)."]}}